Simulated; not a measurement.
{"formula": "Mn3AsN", "space_group": "I4/mcm", "property": "magnetocrystalline anisotropy and orbital moments", "method": {"name": "r²SCAN with spin–orbit coupling, in the projected form, by second variation, summed by tetrahedra, without the spins' canting", "program": "dft", "known_error": "On 20 ferromagnetic metals in our tests, given their measured structures and orders, it had the measured easy direction for 16 and the anisotropy constant within a factor of two for 10, but another order can reverse its sign. r²SCAN has no unique form for spins that can tilt. On 60 random magnets with small cells, in the DFT code but with smearing, older PAW data and coarser k-meshes, the spin–orbit part in its multicollinear form, which we trust less, differed from the projected form's by a median of 21%, and had the other sign for 6."}, "notes": ["The anisotropy is for 0 K, and includes the dipolar energy. We haven't tested the orbital moments against measurements.", "The remaining notes are on the crystal's structure and ground state.", "r²SCAN can give a metal moments that are too large, or that the real one lacks, and can choose the wrong order.", "r²SCAN's large moments on Mn made several metals' volumes over 5% too large in our tests."], "caution": "The crystal's structure or ground state is in some doubt; see the notes after the results.", "values": {"anisotropy_constant_MJ_per_m3": 0.27, "anisotropy_energy_meV_per_magnetic_atom": 0.038, "easy_axis": "[3 −2 0]", "hard_axis": "c", "direction_is_clear_of_the_k_point_error": true, "orbital_moments_μB": {"spins along [3 −2 0]": {"Mn1": 0.005, "Mn2": 0.009}, "spins along [230]": {"Mn1": 0.006, "Mn2": 0.013}}}, "structure": {"cell": {"a": 5.739, "c": 8.324}, "sites": [["Mn", "4a", 0, 0, 0.25], ["Mn", "8h", 0.191, 0.691, 0], ["As", "4b", 0, 0.5, 0.25], ["N", "4c", 0, 0, 0]], "relaxed_in": "r²SCAN", "starting_structure": "a calculated one from the Alexandria database"}, "ground_state": {"method": "r²SCAN", "program": "dft", "energy_above_hull_meV_per_atom": 29, "magnetic_order": "antiferromagnetic"}, "notes_on_the_results": {"notes": ["In the calculated order, spins are opposed in 3/4 of the Mn1–Mn2 pairs at 2.95 Å and in half of the Mn2–Mn2 pairs at 2.95 Å. An element's sites are numbered as they come in the structure. The real crystal's pattern can be another.", "Spin–orbit coupling is added to the collinear state by second variation. In r²SCAN the spin moments within atomic spheres are Mn1 ±3.59; Mn2 ±3.64 and ±3.42 μB.", "The easiest direction is [3 −2 0]. Spins along [230] cost 0.0384 meV per magnetic atom more, and along c, the hardest, 0.0734. The barrier between the first two is K = 0.270 MJ/m³, to within about 0.002 from the k-points and how they are summed. The order has less symmetry than the crystal, and this is for the domain whose spins are reversed by the shortest step along [1 −1 1] and kept by that along [111].", "In meV per magnetic atom, the energy along [230] less that along [3 −2 0] is made of −0.009 from spin–orbit coupling in second variation with smearing, +0.000 from removing the smearing and +0.048 from the dipolar fields between the atoms (without a sample's shape). Half the change in each element's spin–orbit energy is Mn +0.011, As −0.020, N +0.000. That splits what two elements cause together equally between them, and would add up to the first part if second order were exact.", "Orbital moments are means over a site's atoms, projected on orthogonalised (Löwdin) atomic orbitals, in second variation, and positive where parallel to the atom's spin.", "The dipolar part is summed over the spin density of the run without spin–orbit coupling. It leaves out each atom's field on itself, taking an atom to be all the points that lie nearest to it. With touching spheres as the atoms, it would be +0.047 meV per magnetic atom, in place of +0.048.", "In its projected form, r²SCAN sees the spin density only along the direction that is being tested, so a tilt of the spins away from that direction has no exchange field. Symmetry lets the spins cant when they lie along some of these directions. The projected form leaves out the energy of that canting, which can exceed the whole anisotropy, and reverse its sign.", "The finest k-mesh has 1,568 points. The directions' energies are summed on it by tetrahedra, which have no smearing but converge more slowly with the k-mesh. The density, the spin and orbital moments and the elements' shares have a Gaussian smearing of 0.1 eV. The PAW data and the cutoff, of 561 eV, are the defaults of the DFT code.", "The remaining notes are on the crystal's structure and ground state.", "In its magnetic order, a distortion strains the crystal by up to 1.4% and shifts atoms by up to 0.06 Å, which is averaged out in the structure that is given.", "The ground state's bands, in r²SCAN, touch or overlap only slightly, and that functional can close a real gap."]}, "run_times": {"this_property": ["r²SCAN single point (20 atoms, 196 k-points, spin-polarised): 22 s on 16 vCPUs (Intel Xeon).", "NumPy and SciPy, dipolar sum over the spin density: 6 s on 16 vCPUs (Intel Xeon).", "r²SCAN single point with force-theorem magnetic anisotropy, continued from the converged state (20 atoms, 196 k-points, 1,568-point k-mesh for the non-self-consistent bands, spin-polarised): 6.4 min on 16 vCPUs (Intel Xeon).", "Together these used 1.8 vCPU-hours."]}}